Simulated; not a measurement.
{"film": "amorphous Ga₂O₃", "defect": "one added Cl", "series": "Added Cl atoms in amorphous Ga₂O₃, from site to site", "method": "Plane-wave PAW DFT in our DFT code, at the one k-point (¼, ¼, ¼) and at the film's own fixed lattice. r²SCAN found the structures, with the middle of a smooth cutoff at 330 eV in the searches and then at 540 eV. HSE06, DD-PBE0 and HISS are single points at those structures, at 510 eV. DD-PBE0 has 1/ε∞ = 0.307 of exact exchange, by the film's calculated ε∞, and HISS is a double range-separated hybrid. An even number of electrons was relaxed without spin, and then tested for a lower magnetic state in r²SCAN, but not in the hybrids. \"HSE06, relaxed\" is no single point, but has each structure converged again in HSE06. At each charge DFT relaxed starting structures about the site. Where a first round of those gave a form of the wanted sort, with an even number of electrons, a learned potential proposed more. The lowest form of that sort was taken, which needn't be the lowest in the cell. Where hops were searched, it then settled, step by step, into any lower minimum that it reaches with its charge kept, either over less than 0.2 eV or, if that minimum is no hop away, by a way no higher than its lowest hop. The film wasn't annealed about it. Only the ion Cl⁻ was searched, between the film's atoms or in the place of an O that it pushes out. The first starts lay within about 3.5 Å of the chosen O, and were followed wherever they relaxed to. A formation energy has the Fermi level at the same method's conduction edge, counts Cl from ½Cl₂ at rest, and has Kumagai and Oba's correction for a charge's images. The edges are from a 2×2×2 mesh through Γ. Electrons that spread over more than a quarter of the atoms are the band's, and give no value. Atoms' charges and spins, lengths and harmonic wavenumbers are r²SCAN's, the last with all but the defect's own atoms held. A free energy adds the ideal gases, those atoms' modes and an O₂'s spin states, less the chosen O's three modes for each O of the film that those atoms include or replace, and no other change in the film's vibrations or edges. To see whether the glass itself had relaxed, each of r²SCAN's forms was undone and relaxed, which can miss a gain. A form one hop away wasn't, and may include one. It's the end of a hop that was recorded, and others may end lower. In, Ga and Zn count as bonded to O, F or N within 2.65, 2.35 and 2.5 Å, and to Cl within 0.35 more. Two anions are bonded within 2.1 Å, or 2.3 with Cl. A metal's count of O leaves out an added O₂. Its bond to O is broken or made if it passes that length by 0.15 Å on both sides. Coordinates are in Å from the middle of the defect's anions, or from the O that has most of a lone hole, as are a form's distances to the chosen site and to other forms. The film's change leaves out any atom that is added or taken out, with its bonds.", "film's_making": "The film is modelled by 8 cubic, periodic and stoichiometric cells of 180 atoms, with no surface and no hydrogen of their own. A learned potential cooled each from a melt, at 10 K/ps from 1,900 to 700 K, at no pressure. r²SCAN relaxed the cells to zero pressure, though a cube keeps a shear stress of about 1 GPa, and aged them: it put a vacancy (neutral, and +2) or a proton at each O, or a hydride beside each metal atom, relaxed, undid that and relaxed again, and kept any form that was over 0.04 eV lower with no O–O or metal–metal bond. A wider search can still find lower ones. A sputtered or ALD film isn't made so, and its structure may differ.", "known_errors": "At 30 sites of ten such defects in three compositions, r²SCAN's search was repeated with up to twice the starts and other random shakes. Of their 55 forms, 51 kept their energy within 0.05 eV. The other four differed by 0.3 to 0.5 eV (20 to 35% of r²SCAN's mean gap), two each way, so a search can miss a lower form. In cells four times as large, relaxed again in r²SCAN at the lower cutoff and with no new search, 55 formation energies moved by 0.13 eV, and 39 levels by 0.12 (root mean squares; both about 9% of that gap). Those of charged added O, of two holes and of two trapped electrons moved by up to 0.5. At the same structures, 16 r²SCAN levels differed in VASP by 0.04 eV, and 47 formation energies by 0.08 (root mean squares; 3 and 6% of that gap).", "lab_check": "No energy or level of this defect in an amorphous film was compared with a measurement, so those and their trends with composition are unchecked. In crystals, the enthalpies of making ZnCl₂, GaCl₃ and InCl₃ from their metals' oxides and Cl₂, with O₂ given off, were compared with measured ones, at 298 K and with r²SCAN's harmonic modes. HSE06's were 0.06 eV off for each Cl (a root mean square; 25% of these small enthalpies), within our bar of 0.2 eV, r²SCAN's 28%, DD-PBE0's 24% and HISS's 9%. HSE06's changes between metals were off by 12% of the measured changes, within our bar of 50%. None has dispersion, which would lower these open crystals, so errors may cancel there. HSE06's gap of amorphous InGaZnO₄ is 21% under measured ones, and DD-PBE0's and HISS's are 8 to 9% over.", "cell": {"atoms": "Ga72 O108", "side_Å": 12.88, "film's_density_g/cm³": 5.26}, "site": "cell 2, site 148, an O that was chosen at random, apart from its cell's others", "cell's_gap_eV": {"r²SCAN": 2.5, "HSE06": 3.67, "DD-PBE0": 4.98, "HISS": 4.73, "HSE06, relaxed": 3.7}, "calculated_static_permittivity_in_the_correction": 11.1, "charges": [{"charge": "−1", "starting_structures": "54", "it_is": "a chloride ion", "its_anions": [{"atom": "Cl", "its_metals_(and_how_many_O_each_has)": "Ga at 2.20 Å (3 O)", "Bader_charge_e": -0.65}], "from_the_chosen_site_Å": 5.6, "film's_change": {"furthest_move": "O by 0.66 Å", "move_over_0.5_Å": "2 O and 1 Ga", "bonds_broken": "1 Ga–O", "bonds_made": "1 Ga–O"}, "atoms_within_3.5_Å_xyz": "Cl 0.00 0.00 0.00; Ga 0.99 -1.34 -1.44; O -1.63 1.97 1.24; O -2.74 -1.20 0.14; O 2.19 -2.03 -0.26; O 1.12 -0.06 -2.77; Ga -0.57 0.91 -2.85; O -0.52 2.51 -1.94; O 2.89 1.24 -0.75; Ga -1.54 2.84 -0.35; O -2.94 1.22 -0.69; O -0.36 -3.23 0.40; Ga -3.03 0.56 1.11; Ga -0.90 1.48 2.85; O -2.11 0.03 2.70; Ga 1.36 -3.03 1.05", "its_own_atoms'_wavenumbers_cm⁻¹": [333, 149, 129], "highest_filled_Kohn–Sham_level,_where_it's_over_the_valence_edge_and_lies_at_the_defect,_from_the_conduction_edge_eV": {"DD-PBE0": -4.57, "HISS": -4.28, "HSE06, relaxed": -3.33}, "formation_energy_eV": {"r²SCAN": -1.57, "HSE06": -1.51, "DD-PBE0": -2.13, "HISS": -2.08, "HSE06, relaxed": -1.53}, "of_which_the_images'_correction_in_r²SCAN_eV": 0.13, "to_add_for_a_free_energy_eV": {"against": "1 bar of Cl₂", "100 °C": 0.34}}], "note_on_the_runs": "A run of rough relaxations has up to four, with the time of all and the steps of the longest.", "run_times": ["rough r²SCAN relaxations of a search, in our DFT code, 16 runs (180 to 181 atoms): 107 to 1,815 s each on 4 vCPUs (AMD EPYC, Intel Xeon).", "relaxations with a learned potential, and not DFT (181 atoms): 6 s on one shared H100.", "r²SCAN relaxation and single point, in our DFT code, 3 runs (180 to 181 atoms): 231 to 436 s each on 8 vCPUs (AMD EPYC, Intel Xeon).", "single points in HSE06, DD-PBE0, HISS, with the search for lower states, in our DFT code (181 atoms): 50 s on one H100.", "HSE06 relaxation and single point, in our DFT code (181 atoms): 32 s on one H100.", "r²SCAN force constants by finite differences, in our DFT code, 2 runs (180 to 181 atoms): 212 to 294 s each on 8 vCPUs (AMD EPYC).", "the molecule Cl₂ in each method, with its modes, in our DFT code (2 atoms): 120 s on 8 vCPUs (AMD EPYC).", "rough r²SCAN relaxations of a search, in our DFT code (180 atoms): 33 s on 8 vCPUs (AMD EPYC).", "single points in HSE06, DD-PBE0, HISS, with the search for lower states, in our DFT code (180 atoms): 35 s on one H200.", "HSE06 relaxation and single point, in our DFT code (180 atoms): 20 s on one H200.", "single points in r²SCAN, HSE06, DD-PBE0, HISS, with the search for lower states, in our DFT code (180 atoms): 117 s on one H200.", "single points in HSE06, with the search for lower states, in our DFT code (180 atoms): 35 s on one H200."]}